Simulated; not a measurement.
{"formula": "SnIrO4", "space_group": "Cmmm", "property": "Bader charges", "method": {"name": "r²SCAN, with Bader's analysis of the density", "program": "our DFT code", "known_error": "In our tests on over 100 crystals, our DFT code's and VASP's mean charges of an element differed by 0.01 e in the median, and by about 0.3 e at most, in perchlorates, where our DFT code's match a calculation with all the electrons."}, "notes": ["Sites are numbered by element in the order of the structure's list, and are given only where an element's atoms differ by 0.05 e or more.", "A Bader charge is not an oxidation state: in a salt it's usually smaller, and in an alloy it also counts how the atoms share the space.", "Our own script averages the atoms' charges, and gives any maximum of the density on a bond between two like atoms of a non-metal or metalloid to those atoms.", "Electrons between the atoms, as in an electride, count as an atom's unless the density has a maximum there.", "The values leave out spin–orbit coupling.", "The remaining notes are on the crystal's structure and ground state.", "Without a U, r²SCAN can turn an insulating oxide or halide with moments into a metal.", "The magnetic orders were compared without spin–orbit coupling, which is strong on Ir, and can change which is lowest.", "r²SCAN can give a metal moments that are too large, or that the real one lacks, and can choose the wrong order."], "values": {"mean_charges_e": {"Sn": 2.6, "Ir": 1.84, "O": -1.11}, "charges_of_unlike_sites_e": {"O1": -1.04, "O2": -1.18}, "mean_basin_volumes_Å3": {"Sn": 10.0, "Ir": 12.4, "O": 11.6}}, "structure": {"cell": {"a": 6.565, "b": 6.562, "c": 3.196}, "sites": [["Sn", "2a", 0, 0, 0], ["Ir", "2c", 0.5, 0, 0.5], ["O", "4g", 0.3161, 0, 0], ["O", "4j", 0, 0.1966, 0.5]], "relaxed_in": "r²SCAN", "starting_structure": "a calculated one from the Open Quantum Materials Database"}, "ground_state": {"method": "r²SCAN", "program": "our DFT code", "energy_above_hull_meV_per_atom": 94, "magnetic_order": "antiferromagnetic"}, "notes_on_the_results": {"notes": ["The remaining notes are on the crystal's structure and ground state.", "Spin–orbit coupling takes the ground state's density of states at the Fermi level from 0.14 to 0.25 per eV per atom."]}, "run_times": {"this_property": ["Our DFT code, r²SCAN single point with Bader charges (12 atoms, 640 k-points, spin-polarised): 28 s on 16 vCPUs (AMD EPYC)."]}}